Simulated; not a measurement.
{"formula": "BaFeF4", "space_group": "Cmc2_1", "property": "a calculation that gave no result", "of": {"calculation": "magnetocrystalline anisotropy", "settings": {"functional": "r2SCAN", "self-consistent": false}}, "method": {"name": "magnetocrystalline anisotropy, for the crystal as relaxed in r²SCAN+U (U = 2.5 eV on Fe)", "program": "dft"}, "notes": ["The remaining notes are on the crystal's structure and ground state.", "In our tests on five chlorides and bromides, the gap in r²SCAN with a U was up to 1.5 eV too narrow. We have tested no fluoride, whose gap may be several eV too narrow.", "r²SCAN+U can choose the wrong magnetic order, or give one to a crystal that really has none."], "structure": {"cell": {"a": 4.293, "b": 14.907, "c": 5.719}, "sites": [["Ba", "4a", 0, 0.1509, 0], ["Fe", "4a", 0, 0.4124, 0.035], ["F", "4a", 0, 0.0826, 0.5392], ["F", "4a", 0, 0.302, 0.2385], ["F", "4a", 0, 0.3248, 0.7627], ["F", "4a", 0, 0.4677, 0.3867]], "relaxed_in": "r²SCAN+U (U = 2.5 eV on Fe)", "starting_structure": "a measured one from the Crystallography Open Database"}, "ground_state": {"method": "r²SCAN+U", "program": "dft", "energy_above_hull_meV_per_atom": 0, "magnetic_order": "antiferromagnetic"}, "notes_on_the_results": {"notes": ["The anisotropy is not settled, since the spins' response to spin–orbit coupling comes out unstable. An unstable response may be the method's fault, or the calculated collinear order may be no minimum."]}, "run_times": {"this_calculation": ["r²SCAN single point with force-theorem magnetic anisotropy, stopped by an error, 3 runs (24 atoms, 24 k-points, spin-polarised): 44 to 70 s each on 16 vCPUs (AMD EPYC), summing to 2.8 min."]}}